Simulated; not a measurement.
{"formula": "InGa2Te4", "space_group": "P-42m", "property": "plasma frequency and Fermi velocity", "method": {"name": "r²SCAN+rVV10", "program": "The DFT code and BoltzTraP2 26.3.1", "known_error": "In our tests on 28 metals, its plasma frequencies missed the measured ones by 13% in the median and were mostly too high, most of all in the magnets Fe and FeSn, at 1.7 and 2.6 times the measured."}, "notes": ["BoltzTraP2 interpolated the bands from 100 irreducible k-points. The sums over the Fermi surface are at 300 K, without spin–orbit coupling. The plasma frequency is Drude's, unscreened. All electrons are taken to have one mean free path λ, which isn't calculated. Correlations that make electrons heavier are left out."], "structure": {"cell": {"a": 6.316, "c": 5.765}, "sites": [["In", "1a", 0, 0, 0], ["Ga", "2f", 0.5, 0, 0.5], ["Te", "4n", 0.2747, 0.2747, 0.2402]], "relaxed_in": "r²SCAN+rVV10", "starting_structure": "a calculated one from the Alexandria database"}, "values": {"plasma_frequency_eV": 3.17, "rms_fermi_velocity_1e5_m_per_s": 5.85, "resistivity_times_mean_free_path_1e-16_ohm_m2": 29.8, "lowest_plasma_frequency_eV": 2.25, "highest_plasma_frequency_eV": 3.55, "resistivity_times_mean_free_path_along_best_axis_1e-16_ohm_m2": 24.7, "resistivity_times_mean_free_path_along_worst_axis_1e-16_ohm_m2": 50.6}, "ground_state": {"method": "r²SCAN+rVV10", "program": "dft", "energy_above_hull_meV_per_atom": 104, "magnetic_order": "none"}, "notes_on_the_results": {"notes": ["The plasma frequency is 3.55 eV in the ab plane and 2.25 along c, with a root mean square of 3.17. On their own k-mesh, these sums have 0.37 states per eV and atom at the Fermi level.", "The resistivity times λ is 24.7 × 10⁻¹⁶ Ω m² in the ab plane and 50.6 along c, with a harmonic mean of 29.8."]}, "run_times": {"this_property": ["r²SCAN+rVV10 single point with band energies (7 atoms, 200 k-points, bands at 45 k-points): 39 s on 4 vCPUs (Intel Xeon).", "r²SCAN+rVV10 single point with band energies, 2 runs (7 atoms, 200 k-points): 9 s (bands at 100 k-points) and 14 s (bands at 320 k-points) on 16 vCPUs (AMD EPYC).", "BoltzTraP2, band interpolation and Boltzmann transport, 2 runs (7 atoms, 4 bands): 3 s (45 irreducible k-points) and 3 s (100 irreducible k-points) on 4 vCPUs (Intel Xeon).", "Together these used 9.1 vCPU-minutes."]}}